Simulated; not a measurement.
{"formula": "BaAg2SnS4", "space_group": "I222", "property": "the gap, split-off energies, and Rashba and valley splittings of an insulator", "method": {"name": "a study of the band edges with spin–orbit coupling, starting from the crystal as relaxed in r²SCAN", "program": "dft", "settings": {"functional": "r2SCAN"}, "run_in": "r²SCAN with spin–orbit coupling", "as_run": ["The DFT code calculated the crystal again in r²SCAN with spin–orbit coupling, self-consistently and with no atom moved."], "in_general": "The DFT code finds the band edges self-consistently with spin–orbit coupling, on the ground state's structure. A Rashba or other linear coefficient is half the slope at which the spins' branches part, from where time reversal joins them. In r²SCAN, split-off energies lie typically 5% under the measurements in Carrier and Wei (arXiv:cond-mat/0403409). One giant Rashba splitting matches Sakano's photoemission (arXiv:1205.3005). The gaps are too narrow. The DFT code gives the levels and spins. Our own scripts take their differences and slopes, and take the crystal field out of a split-off energy by Hopfield's model."}, "notes": ["The DFT code calculated the crystal again in r²SCAN with spin–orbit coupling, self-consistently and with no atom moved."], "values": {"band_gap_with_spin–orbit_coupling_in_r²SCAN_in_eV": 0.81, "split-off_energy_of_the_valence_edge_in_r²SCAN_in_eV": null, "spin_splitting_at_the_valence_edge_in_r²SCAN_in_meV": 0, "linear_coefficient_of_the_valence_edge's_spin_splitting_in_r²SCAN_in_eV_Å": 0.04, "share_of_Rashba's_pattern_in_the_valence_edge's_spins_in_r²SCAN_in_%": 0, "share_of_the_valence_edge's_spins_on_one_axis_in_r²SCAN_in_%": null, "overall_share_of_the_valence_edge's_spins_on_one_axis_in_r²SCAN_in_%": null, "split-off_energy_of_the_conduction_edge_in_r²SCAN_in_eV": null, "spin_splitting_at_the_conduction_edge_in_r²SCAN_in_meV": 0, "linear_coefficient_of_the_conduction_edge's_spin_splitting_in_r²SCAN_in_eV_Å": 0.01, "share_of_Rashba's_pattern_in_the_conduction_edge's_spins_in_r²SCAN_in_%": 0, "share_of_the_conduction_edge's_spins_on_one_axis_in_r²SCAN_in_%": null, "overall_share_of_the_conduction_edge's_spins_on_one_axis_in_r²SCAN_in_%": null, "valley_splitting_of_the_valence_edge_in_r²SCAN_in_meV": 0}, "structure": {"cell": {"a": 6.862, "b": 7.232, "c": 8.188}, "sites": [["Ag", "4i", 0, 0, 0.3134], ["Ba", "2b", 0.5, 0, 0], ["Sn", "2d", 0, 0.5, 0], ["S", "8k", 0.2031, 0.3088, 0.1701]], "relaxed_in": "r²SCAN", "starting_structure": "a measured one from the Crystallography Open Database"}, "notes_on_the_results": {"notes": ["Band gap with the coupling: 0.81 eV, indirect, from the zone-boundary point k = (0, 0, 1) to Γ, against 0.82 eV without it. Here k is in the reciprocal axes of the conventional cell.", "Without the coupling, neither edge is a threefold level that lies clear of the other bands, so no split-off energy is given.", "Spins at the valence edge: the band's two branches lie within 1 meV of each other. Near the zone-boundary point k = (0, 0, 1) they have no splitting that is linear in k, or one with a coefficient under 0.05 eV Å.", "Spins at the conduction edge: the band's two branches lie within 1 meV of each other. Near Γ they have no splitting that is linear in k, or one with a coefficient under 0.05 eV Å."]}, "run_times": {"this_calculation": ["r²SCAN+SOC single point with band energies (8 atoms, 72 k-points, with a search for the band edges over many further k-points): 23 s on 16 vCPUs (AMD EPYC)."]}}